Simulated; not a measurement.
{"formula": "Ni5FeO4(BO3)2", "space_group": "Pmc2_1", "property": "Bader charges", "method": {"name": "r²SCAN+U (U = 2.4 eV on Ni and 2.5 eV on Fe), with Bader's analysis of the density", "program": "our DFT code", "known_error": "In our tests on over 100 crystals, our DFT code's and VASP's mean charges of an element differed by 0.01 e in the median, and by about 0.3 e at most, in perchlorates, where our DFT code's match a calculation with all the electrons."}, "notes": ["Sites are numbered by element in the order of the structure's list, and are given only where an element's atoms differ by 0.05 e or more.", "A Bader charge is not an oxidation state: in a salt it's usually smaller, and in an alloy it also counts how the atoms share the space.", "Our own script averages the atoms' charges, and gives any maximum of the density on a bond between two like atoms of a non-metal or metalloid to those atoms.", "The remaining notes are on the crystal's structure and ground state.", "In our tests on oxides, the gap in r²SCAN with a U missed measured ones by 0.5 eV on average, and was about as often too wide as too narrow.", "r²SCAN+U can choose the wrong magnetic order, or give one to a crystal that really has none."], "structure": {"cell": {"a": 2.973, "b": 9.149, "c": 12.262}, "sites": [["Ni", "2a", 0, 0.245, 0], ["Ni", "2a", 0, 0.2461, 0.281], ["Ni", "2a", 0, 0.2463, 0.562], ["Ni", "2b", 0.5, 0.0091, 0.1673], ["Ni", "2b", 0.5, 0.2469, 0.7816], ["Fe", "2b", 0.5, 0.4894, 0.3965], ["B", "2b", 0.5, 0.0262, 0.4206], ["B", "2b", 0.5, 0.4766, 0.1423], ["O", "2a", 0, 0.1289, 0.7016], ["O", "2a", 0, 0.1385, 0.1384], ["O", "2a", 0, 0.3575, 0.425], ["O", "2a", 0, 0.3622, 0.8578], ["O", "2b", 0.5, 0.1013, 0.3234], ["O", "2b", 0.5, 0.1001, 0.5179], ["O", "2b", 0.5, 0.125, 0.9217], ["O", "2b", 0.5, 0.3732, 0.641], ["O", "2b", 0.5, 0.3996, 0.0447], ["O", "2b", 0.5, 0.4, 0.2391]], "relaxed_in": "r²SCAN+U (U = 2.4 eV on Ni and 2.5 eV on Fe)", "starting_structure": "a guess, made by putting other elements into another crystal's structure, and relaxing or resizing it with learned potentials"}, "values": {"mean_charges_e": {"Ni": 1.38, "Fe": 1.92, "B": 2.41, "O": -1.36}, "charges_of_unlike_sites_e": {"Ni1": 1.37, "Ni2": 1.37, "Ni3": 1.37, "Ni4": 1.44, "Ni5": 1.35, "O1": -1.14, "O2": -1.07, "O3": -1.25, "O4": -1.28, "O5": -1.48, "O6": -1.48, "O7": -1.47, "O8": -1.49, "O9": -1.49, "O10": -1.5}, "mean_basin_volumes_Å3": {"Ni": 8.4, "Fe": 7.5, "B": 1.5, "O": 11.4}}, "ground_state": {"method": "r²SCAN+U", "program": "our DFT code", "energy_above_hull_meV_per_atom": 0, "magnetic_order": "antiferromagnetic"}, "run_times": {"this_property": ["Our DFT code, r²SCAN+U single point with Bader charges (72 atoms, 56 k-points, spin-polarised): 11 min on 16 vCPUs (AMD EPYC)."]}}